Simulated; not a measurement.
{"material": "amorphous SiO₂/largely crystalline HfO₂ with an oxide layer of 75% Zr and 25% P", "family": "dipole layers between amorphous silica and largely crystalline hafnia", "design": {"dopant": "P", "codopant": "Zr", "share": 75}, "added_cations_1e14_per_cm2": {"P": 1.81, "Zr": 5.44}, "method": "Learned potentials made this structure. NEP89 quenched the two films, and PET-MAD relaxed them, and then, with every mass set to 25 u, melted the middle of the stack at 5000 K, held it at 3200 K for 4.5 ps, cooled it to 1400 K in 9 ps and then to 100 K, and relaxed it. r²SCAN at 500 eV (PAW, Γ point, dipole correction) then relaxed it for up to 12 steps, towards 0.12 eV/Å. Atoms tagged 0 stayed where the potentials put them, and those tagged 2 moved as one body. The undoped stacks' and crystalline oxides' values were calculated beforehand in the DFT code, with the same PAW files. A threshold shift is the vacuum step of a blank, which is the same stack with a layer of HfO₂, less this stack's. In trials with P alone, no chain of bonds joined the silica to the hafnia in 3 of 16 cells. The shift of such a cell is that of two separate faces with the oxide between them, and not of a bonded gate stack.", "check_against_measurements": "This method missed its check: for six elements, differences between mean shifts were 0.32 V off, where 0.25 was allowed and predicting no change gives 0.44. That supports a large change's direction, and not its size. The other quantities are unchecked. No measured shift was compared for P. No measured shift was compared for Zr.", "limits": "There is no silicon channel, gate metal or fixed charge, and the layer was put at the interface by hand. The potentials have no explicit long-range electrostatics. PET-MAD's energies favour large dipoles more than r²SCAN's do, so it probably exaggerates differences between layers. The slab's free faces can set its gap. The melt's height is fixed by an assumed volume for each oxide, which the added thickness mostly repeats.", "note": "This is one small glass. Its step scatters from glass to glass by 0.6 to 1.2 V, depending on the layer, so only the mean of many is a prediction. A state's shares are as the DFT code divides it among the atoms, and another division would give other shares.", "zero_of_the_shifts": "The blank only adds HfO₂ to HfO₂, which should shift nothing, yet its vacuum step lies 0.26 ± 0.05 V from that of the stack with no layer, for an unknown cause. So the zero of these shifts is unsure by about that much, and those from the blank were mostly more negative than the measured ones. This layer's mean shift is negative from the blank and positive from the stack with no layer, so the calculation doesn't show which way it moves a threshold.", "threshold_shift_of_all_cells_V": {"mean": -0.114, "standard_error": 0.075, "cells": 125, "mean_from_the_stack_with_no_layer": 0.138}, "r2SCAN": {"vacuum_step_hafnia_less_silica_eV": -1.832, "slab_gap_eV": 3.824, "highest_filled_state_shares": {"Si": 0.0, "O": 0.95, "Hf": 0.02, "Zr": 0.03, "P": 0.0}, "lowest_empty_state_shares": {"Si": 0.0, "O": 0.4, "Hf": 0.6, "Zr": 0.0, "P": 0.0}, "threshold_shift_V": 0.427, "largest_force_left_eV_per_angstrom": 0.118, "dopants": {"P": {"effective_coordination_number": 3.95, "oxygen_bond_angstrom": 1.535, "share_of_its_oxygens_on_Si": 0.25, "share_of_its_oxygens_on_Hf": 0.38}, "Zr": {"effective_coordination_number": 4.18, "oxygen_bond_angstrom": 1.999, "share_of_its_oxygens_on_Si": 0.3, "share_of_its_oxygens_on_Hf": 0.39}}, "Si_O_Si_bridges": 43, "oxygens_on_one_Si": 10, "O_O_bonds": 0}, "structure_from_the_learned_potentials": {"cell_angstrom": [10.5, 10.5, 29.0], "elements": "Si O Si O O Si Si O Si O O O O Si O Si O O O O Si O Si O O Si Si Si O O O O Si O O Si O O O Si O O O Si O Si O O O O O O O Si Si O O O O O O O Si Si Si O Si O O Si O O O Hf O O O Hf Hf O Hf O O O O O O O O O O Hf O O O Hf O O O Hf O O O O O Hf O O O Hf O Hf O Hf Hf O Hf O O O O O Hf Hf O Hf Hf O O O Hf O Hf Hf O O Hf O O O Hf O Hf Hf O O Zr O O Zr O O O O O P O Zr Zr Zr O O Zr P O O O O O", "tags": "0000110001101111111110100001111010101101010011010100110011100000000011001221112122121221222111111121221122212212212212111222111122122112212221111111111111111111111111111", "positions_angstrom": [[4.75, 7.036, 8.394], [2.42, 5.132, 5.648], [0.911, 1.338, 5.913], [9.968, 1.146, 5.144], [8.542, 0.342, 11.579], [7.13, 5.498, 9.053], [4.015, 5.354, 6.026], [6.361, 6.863, 8.604], [9.177, 10.267, 5.577], [10.161, 8.053, 9.632], [6.206, 1.189, 11.659], [8.077, 5.046, 7.746], [2.215, 5.158, 13.918], [4.733, 1.534, 11.031], [5.873, 4.494, 9.437], [0.738, 8.529, 10.808], [3.077, 4.648, 9.959], [0.923, 7.418, 11.929], [4.68, 1.035, 9.47], [1.908, 8.7, 9.617], [1.672, 4.689, 9.156], [4.184, 5.686, 7.634], [4.726, 7.348, 11.349], [8.884, 2.545, 7.858], [4.571, 6.675, 5.237], [6.017, 2.934, 6.0], [1.333, 4.062, 6.241], [7.583, 1.484, 10.843], [3.687, 7.765, 12.495], [8.454, 7.314, 12.527], [3.55, 0.854, 11.925], [9.097, 10.41, 7.217], [9.932, 3.505, 11.169], [2.568, 8.235, 5.257], [4.609, 3.108, 11.224], [8.727, 3.839, 6.885], [0.507, 9.93, 11.612], [7.224, 1.113, 9.31], [7.56, 3.459, 5.796], [8.325, 5.748, 12.038], [10.188, 4.301, 6.248], [8.408, 2.889, 10.817], [1.618, 2.688, 5.407], [0.97, 7.788, 8.609], [1.332, 6.213, 8.724], [10.128, 0.689, 11.206], [4.386, 8.223, 7.333], [0.085, 2.121, 11.802], [6.209, 0.022, 7.252], [10.002, 0.788, 9.611], [0.701, 8.116, 7.075], [10.209, 9.089, 5.056], [0.435, 3.972, 9.967], [2.034, 3.701, 14.554], [6.171, 10.5, 5.622], [0.667, 1.459, 7.512], [7.948, 5.733, 10.428], [4.965, 5.728, 11.545], [4.122, 7.364, 9.821], [5.818, 1.536, 5.161], [7.659, 10.104, 5.047], [1.819, 3.884, 7.763], [4.148, 8.184, 5.711], [5.887, 1.155, 8.362], [1.2, 8.951, 5.771], [4.926, 4.071, 5.608], [9.696, 1.158, 8.103], [5.078, 9.391, 5.121], [9.716, 4.82, 12.075], [4.62, 4.54, 10.5], [1.77, 10.483, 5.782], [5.759, 2.565, 7.571], [4.267, 7.826, 19.72], [4.35, 2.472, 23.529], [0.35, 9.476, 21.941], [1.617, 5.896, 18.232], [6.387, 9.532, 18.28], [7.637, 0.69, 18.159], [7.016, 7.722, 22.426], [7.748, 8.097, 16.672], [4.352, 5.971, 23.528], [3.207, 0.723, 23.951], [9.7, 7.441, 19.316], [5.649, 7.721, 23.898], [1.595, 4.175, 20.284], [0.352, 5.974, 21.94], [5.6, 9.475, 21.942], [7.099, 5.966, 18.471], [0.397, 4.222, 23.895], [8.126, 2.472, 22.137], [8.128, 5.973, 22.135], [2.914, 4.18, 18.512], [4.192, 5.757, 18.179], [7.845, 2.36, 14.474], [2.972, 3.391, 15.846], [5.492, 5.912, 19.794], [1.15, 3.024, 18.067], [1.018, 0.719, 20.149], [8.456, 4.223, 23.948], [0.404, 5.962, 19.838], [5.597, 2.474, 21.942], [3.208, 7.724, 23.95], [6.646, 2.474, 18.308], [1.562, 7.708, 20.297], [0.347, 2.472, 21.938], [9.602, 2.472, 23.525], [3.206, 4.223, 23.953], [0.854, 0.771, 16.331], [5.648, 4.222, 23.898], [9.604, 9.472, 23.529], [6.794, 0.732, 20.234], [9.601, 5.972, 23.526], [0.4, 0.724, 23.898], [7.951, 4.069, 18.526], [1.765, 4.223, 22.425], [2.878, 9.474, 22.138], [4.562, 2.098, 16.179], [5.6, 5.972, 21.941], [1.589, 9.052, 18.026], [9.556, 4.443, 19.694], [6.746, 7.758, 20.313], [8.458, 0.725, 23.953], [4.352, 9.473, 23.527], [7.015, 0.723, 22.427], [8.654, 4.085, 16.648], [5.265, 9.612, 19.945], [7.905, 7.973, 18.59], [3.947, 8.122, 16.698], [2.875, 2.474, 22.14], [2.879, 5.972, 22.138], [5.252, 2.403, 19.845], [5.648, 0.724, 23.9], [1.764, 0.722, 22.423], [2.956, 7.477, 18.25], [4.212, 4.201, 20.118], [8.127, 9.473, 22.145], [1.767, 7.723, 22.424], [4.172, 0.703, 20.022], [8.458, 7.72, 23.952], [0.399, 7.724, 23.897], [7.014, 4.223, 22.424], [6.734, 4.189, 20.291], [0.392, 9.352, 19.617], [0.249, 2.578, 19.806], [4.068, 2.616, 18.132], [6.019, 8.626, 14.103], [2.202, 9.852, 16.037], [6.019, 8.321, 11.388], [2.382, 2.583, 13.35], [7.283, 4.464, 15.044], [8.767, 0.98, 16.351], [9.029, 9.823, 18.891], [2.414, 0.131, 14.019], [1.726, 8.141, 15.004], [3.789, 0.298, 16.559], [7.714, 1.019, 15.159], [7.992, 10.375, 14.204], [5.901, 7.93, 15.911], [2.118, 7.081, 13.465], [7.333, 8.939, 12.749], [9.182, 2.128, 18.629], [6.459, 0.803, 16.078], [10.38, 2.413, 16.545], [3.202, 1.259, 13.419], [5.826, 3.544, 15.804], [4.492, 1.58, 14.14], [0.497, 3.448, 14.998], [7.381, 4.987, 13.089], [6.248, 6.124, 15.502]]}, "structure_after_r2SCAN": {"cell_angstrom": [10.5, 10.5, 29.0], "elements": "Si O Si O O Si Si O Si O O O O Si O Si O O O O Si O Si O O Si Si Si O O O O Si O O Si O O O Si O O O Si O Si O O O O O O O Si Si O O O O O O O Si Si Si O Si O O Si O O O Hf O O O Hf Hf O Hf O O O O O O O O O O Hf O O O Hf O O O Hf O O O O O Hf O O O Hf O Hf O Hf Hf O Hf O O O O O Hf Hf O Hf Hf O O O Hf O Hf Hf O O Hf O O O Hf O Hf Hf O O Zr O O Zr O O O O O P O Zr Zr Zr O O Zr P O O O O O", "tags": "0000110001101111111110100001111010101101010011010100110011100000000011001221112122121221222111111121221122212212212212111222111122122112212221111111111111111111111111111", "positions_angstrom": [[4.75, 7.036, 8.394], [2.42, 5.132, 5.648], [0.911, 1.338, 5.913], [9.968, 1.146, 5.144], [8.535, 0.304, 11.54], [7.128, 5.487, 9.043], [4.015, 5.354, 6.026], [6.361, 6.863, 8.604], [9.177, 10.267, 5.577], [10.178, 8.014, 9.658], [6.222, 1.267, 11.639], [8.077, 5.046, 7.746], [2.481, 5.005, 13.914], [4.743, 1.55, 11.01], [5.872, 4.482, 9.444], [0.775, 8.47, 10.82], [3.085, 4.683, 9.955], [1.034, 7.328, 11.899], [4.679, 1.05, 9.457], [1.912, 8.7, 9.608], [1.686, 4.693, 9.148], [4.184, 5.686, 7.634], [4.773, 7.34, 11.337], [8.884, 2.545, 7.858], [4.571, 6.675, 5.237], [6.017, 2.934, 6.0], [1.333, 4.062, 6.241], [7.598, 1.469, 10.82], [3.762, 7.777, 12.504], [8.556, 7.158, 12.512], [3.593, 0.781, 11.871], [9.097, 10.41, 7.217], [9.996, 3.427, 11.146], [2.568, 8.235, 5.257], [4.544, 3.111, 11.236], [8.727, 3.839, 6.885], [0.472, 9.847, 11.634], [7.232, 1.097, 9.295], [7.56, 3.459, 5.796], [8.377, 5.61, 12.002], [10.188, 4.301, 6.248], [8.468, 2.844, 10.787], [1.618, 2.688, 5.407], [0.97, 7.788, 8.609], [1.332, 6.212, 8.717], [10.133, 0.622, 11.19], [4.386, 8.223, 7.333], [0.13, 2.043, 11.788], [6.209, 0.022, 7.252], [10.023, 0.737, 9.597], [0.701, 8.116, 7.075], [10.209, 9.089, 5.056], [0.482, 3.925, 9.955], [2.234, 3.572, 14.593], [6.171, 10.5, 5.622], [0.667, 1.459, 7.512], [7.986, 5.664, 10.403], [4.978, 5.719, 11.546], [4.134, 7.371, 9.827], [5.818, 1.536, 5.161], [7.659, 10.104, 5.047], [1.819, 3.884, 7.763], [4.148, 8.184, 5.711], [5.887, 1.155, 8.362], [1.2, 8.951, 5.771], [4.926, 4.071, 5.608], [9.696, 1.158, 8.103], [5.078, 9.391, 5.121], [9.788, 4.734, 12.066], [4.616, 4.536, 10.5], [1.77, 10.483, 5.782], [5.759, 2.565, 7.571], [4.473, 7.528, 19.59], [4.563, 2.157, 23.423], [0.563, 9.16, 21.835], [1.812, 5.6, 18.1], [6.596, 9.219, 18.143], [7.857, 0.378, 18.096], [7.229, 7.406, 22.32], [8.009, 7.818, 16.584], [4.566, 5.655, 23.422], [3.42, 0.407, 23.845], [9.936, 7.131, 19.193], [5.862, 7.405, 23.793], [1.817, 3.868, 20.172], [0.565, 5.659, 21.834], [5.813, 9.159, 21.836], [7.294, 5.663, 18.39], [0.61, 3.906, 23.79], [8.339, 2.156, 22.031], [8.341, 5.657, 22.03], [3.117, 3.877, 18.345], [4.395, 5.468, 18.06], [8.078, 2.137, 14.407], [3.188, 3.228, 15.875], [5.68, 5.613, 19.679], [1.327, 2.745, 17.966], [1.226, 0.41, 20.048], [8.669, 3.907, 23.842], [0.63, 5.65, 19.727], [5.81, 2.158, 21.836], [3.421, 7.408, 23.844], [6.841, 2.156, 18.218], [1.783, 7.391, 20.188], [0.56, 2.156, 21.832], [9.815, 2.156, 23.419], [3.419, 3.907, 23.847], [1.035, 0.603, 16.188], [5.861, 3.906, 23.792], [9.818, 9.156, 23.423], [7.016, 0.401, 20.132], [9.814, 5.656, 23.42], [0.613, 0.408, 23.792], [8.146, 3.761, 18.466], [1.978, 3.907, 22.319], [3.091, 9.158, 22.032], [4.775, 1.821, 16.107], [5.814, 5.656, 21.835], [1.801, 8.786, 17.929], [9.769, 4.145, 19.602], [6.958, 7.468, 20.208], [8.672, 0.409, 23.847], [4.565, 9.157, 23.421], [7.228, 0.407, 22.321], [8.82, 3.818, 16.584], [5.492, 9.287, 19.837], [8.144, 7.658, 18.485], [4.14, 7.833, 16.581], [3.088, 2.158, 22.034], [3.092, 5.656, 22.033], [5.443, 2.097, 19.745], [5.861, 0.408, 23.794], [1.978, 0.406, 22.318], [3.156, 7.177, 18.117], [4.419, 3.902, 19.982], [8.34, 9.157, 22.039], [1.98, 7.407, 22.318], [4.399, 0.376, 19.926], [8.671, 7.404, 23.846], [0.612, 7.408, 23.791], [7.227, 3.907, 22.318], [6.932, 3.873, 20.198], [0.61, 9.04, 19.522], [0.466, 2.273, 19.704], [4.256, 2.28, 18.053], [6.205, 8.43, 14.059], [2.343, 9.639, 15.953], [6.102, 8.264, 11.347], [2.458, 2.398, 13.417], [7.445, 4.235, 14.973], [8.942, 0.736, 16.284], [9.248, 9.52, 18.811], [2.545, -0.098, 13.935], [1.789, 7.919, 14.985], [3.973, 0.022, 16.449], [7.916, 0.793, 15.08], [8.216, 10.158, 14.129], [6.116, 7.722, 15.859], [2.242, 6.924, 13.424], [7.475, 8.794, 12.676], [9.378, 1.835, 18.563], [6.634, 0.56, 15.939], [10.527, 2.221, 16.454], [3.286, 1.084, 13.388], [6.022, 3.302, 15.768], [4.6, 1.394, 14.077], [0.687, 3.398, 15.033], [7.432, 4.798, 13.012], [6.468, 5.907, 15.461]]}, "run_times": ["melt and quench of 2 cells with the learned potential PET-MAD, 64 runs (169 atoms): 2,249 to 5,240 s each on 4 vCPUs (AMD EPYC, Intel Xeon).", "r²SCAN relaxation, 126 runs (169 atoms): 118 to 813 s each on 16 vCPUs (AMD EPYC, Intel Xeon).", "HSE06 single point, 3 runs (169 atoms): 500 to 731 s each on 16 vCPUs (AMD EPYC)."]}